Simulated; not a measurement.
{"formula": "MnSc6O12", "space_group": "R-3", "property": "electric field gradients and quadrupole couplings", "method": {"name": "r²SCAN+U (U = 1.7 eV on Mn)", "program": "dft", "known_error": "In our tests on 74 crystals, none a known magnet or with a U, 83 quadrupole couplings lay typically 10% from the measured ones, but small ones can be far off, and in four salts with nearly degenerate d orbitals Fe's Mössbauer splittings were mostly 1.6 to 3 times too large."}, "notes": ["The gradients are for atoms at rest. Vzz is the tensor's principal value of largest size. A coupling is the size of eQVzz/h, for the isotope's tabulated quadrupole moment Q (Stone, IAEA, INDC(NDS)-0833, 2021). A site's number counts its element's sites in the structure's order.", "The remaining notes are on the crystal's structure and ground state.", "In our tests on oxides, the gap in r²SCAN with a U missed measured ones by 0.5 eV on average, and was about as often too wide as too narrow.", "r²SCAN+U can choose the wrong magnetic order, or give one to a crystal that really has none."], "caution": "The crystal's structure or ground state is in some doubt; see the notes after the results.", "structure": {"cell": {"a": 9.135, "c": 8.636}, "sites": [["Mn", "3a", 0, 0, 0], ["Sc", "18f", 0.06, 0.2677, 0.6548], ["O", "18f", 0.0453, 0.225, 0.3982], ["O", "18f", 0.0418, 0.1985, 0.8904]], "relaxed_in": "r²SCAN+U (U = 1.7 eV on Mn)", "starting_structure": "a calculated one from the Alexandria database"}, "values": {"sites": {"Mn": {"Vzz_1e21_V_per_m2": 2.45, "asymmetry": 0.42, "isotope": "55Mn", "quadrupole_coupling_size_MHz": 19.5, "highest_NQR_line_MHz": 5.68}, "Sc": {"Vzz_1e21_V_per_m2": -1.71, "asymmetry": 0.38, "isotope": "45Sc", "quadrupole_coupling_size_MHz": 9.1, "highest_NQR_line_MHz": 1.92}, "O1": {"Vzz_1e21_V_per_m2": 11.0, "asymmetry": 0.19, "isotope": "17O", "quadrupole_coupling_size_MHz": 6.79, "highest_NQR_line_MHz": 2.02}, "O2": {"Vzz_1e21_V_per_m2": 5.3, "asymmetry": 0.36, "isotope": "17O", "quadrupole_coupling_size_MHz": 3.28, "highest_NQR_line_MHz": 0.961}}}, "ground_state": {"method": "r²SCAN+U", "program": "dft", "energy_above_hull_meV_per_atom": 111, "magnetic_order": "ferrimagnetic"}, "notes_on_the_results": {"notes": ["The gradients are those of the magnetic state, whose order, uneven filling of the orbitals or slight distortion can give a site a gradient or an asymmetry that the structure's symmetry forbids. Where it makes a site's atoms differ, the largest is given. Vzz runs from −1.71 to +1.64 at Sc and from −2.4 to +11.0 at O1. An NQR line leaves out the hyperfine field of that order, which would split it.", "The remaining notes are on the crystal's structure and ground state.", "A distortion to a lower symmetry strains the crystal by up to 2.1% and shifts atoms by up to 0.08 Å, which is averaged out in the structure that is given.", "The electrons with a U may settle in several states, and this is the lowest that a search found in this cell."]}, "run_times": {"this_property": ["r²SCAN+U single point with electric field gradients (38 atoms, 108 k-points, spin-polarised): 86 s on 16 vCPUs (AMD EPYC)."]}}